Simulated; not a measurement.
{"formula": "LaAu3Zn9", "space_group": "C2/m", "property": "Bader charges", "method": {"name": "r²SCAN, with Bader's analysis of the density", "program": "our DFT code", "known_error": "In our tests on over 100 crystals, our DFT code's and VASP's mean charges of an element differed by 0.01 e in the median, and by about 0.3 e at most, in perchlorates, where our DFT code's match a calculation with all the electrons."}, "notes": ["Sites are numbered by element in the order of the structure's list, and are given only where an element's atoms differ by 0.05 e or more.", "A Bader charge is not an oxidation state: in a salt it's usually smaller, and in an alloy it also counts how the atoms share the space.", "Our own script averages the atoms' charges, and gives any maximum of the density on a bond between two like atoms of a non-metal or metalloid to those atoms.", "Electrons between the atoms, as in an electride, count as an atom's unless the density has a maximum there.", "The values leave out spin–orbit coupling."], "values": {"mean_charges_e": {"La": 1.48, "Au": -0.89, "Zn": 0.13}, "charges_of_unlike_sites_e": {"Au1": -1.04, "Au2": -0.81, "Zn1": 0.01, "Zn2": 0.14, "Zn3": 0.15}, "mean_basin_volumes_Å3": {"La": 22.1, "Au": 21.4, "Zn": 14.8}}, "structure": {"cell": {"a": 5.37, "b": 12.814, "c": 6.924, "beta": 112.94}, "sites": [["La", "2a", 0, 0, 0], ["Au", "2c", 0, 0, 0.5], ["Au", "4e", 0.25, 0.25, 0], ["Zn", "2d", 0, 0.5, 0.5], ["Zn", "8j", 0.1055, 0.3903, 0.2243], ["Zn", "8j", 0.1962, 0.1786, 0.3625]], "relaxed_in": "r²SCAN", "starting_structure": "a calculated one from the Alexandria database"}, "ground_state": {"method": "r²SCAN", "program": "our DFT code", "energy_above_hull_meV_per_atom": 99, "magnetic_order": "none"}, "run_times": {"this_property": ["Our DFT code, r²SCAN single point with Bader charges (13 atoms, 384 k-points): 33 s on 16 vCPUs (Intel Xeon)."]}}